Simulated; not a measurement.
{"series": "A molecule parts over two of the surface's atoms (the etchant: HCl; the surface: hydroxylated anatase TiO₂(001), with 4.7 terminal OH per nm²; the atoms to which its halves are drawn: Ti and OH)", "what_changes": "the proton's relay", "about": "These values are gathered from the members' own records, and the series may have further members that aren't given here. A pair of members is compared in the methods that have both. The methods disagree on it if two put it in opposite orders, each by more than any stated margin, and it's otherwise too close to tell if one is within that margin. Signs are counted likewise. A percentage is null where the mean size is within the margin. Agreement between methods doesn't show that they're right.", "quantities": [{"quantity": "the adsorption energy, in eV", "methods_and_checks": ["Plane-wave PAW DFT on slabs in the DFT code, with no zero-point terms. A learned potential proposed the structures, r²SCAN+rVV10 converged them, and any other method is a single point on those. This sort of step hasn't been checked against measurements. Where 17 saddles from the same search were set against experiments, mostly for small molecules on silicon and metals, r²SCAN+rVV10's energy from the gas was off by 0.38 eV on average (70% of their mean size), and too low in 16. RPBE has no dispersion term, so can put a state that dispersion binds, as it does a large adsorbed molecule, far too high. The methods' agreement is therefore also counted without it."], "members": [{"member": "H₂O", "note": "Its own record lists a doubt. Its path starts with one bond already parted, for which no saddle was located.", "HSE06-D3(BJ)": -1.16, "rev-vdW-DF2": -1.1, "RPBE": -0.55, "ωB97M-V": -0.94}, {"member": "none", "note": "Its own record lists a doubt.", "r²SCAN+rVV10": -0.53, "HSE06-D3(BJ)": -0.54, "rev-vdW-DF2": -0.49, "RPBE": -0.21, "ωB97M-V": -0.38}]}, {"quantity": "the reaction energy, in eV", "methods_and_checks": ["Plane-wave PAW DFT on slabs in the DFT code, with no zero-point terms. A learned potential proposed the structures, r²SCAN+rVV10 converged them, and any other method is a single point on those. This sort of step hasn't been checked against measurements. Where 17 saddles from the same search were set against experiments, mostly for small molecules on silicon and metals, r²SCAN+rVV10's energy from the gas was off by 0.38 eV on average (70% of their mean size), and too low in 16. RPBE has no dispersion term, so can put a state that dispersion binds, as it does a large adsorbed molecule, far too high. The methods' agreement is therefore also counted without it. A relay comes back unchanged, so it can't change this energy. Any differences here only show which forms of the surface and the product each case's search found."], "members": [{"member": "H₂O", "note": "Its own record lists a doubt.", "r²SCAN+rVV10": -0.06, "HSE06-D3(BJ)": -0.15, "rev-vdW-DF2": -0.05, "RPBE": -0.06, "ωB97M-V": -0.06}, {"member": "none", "note": "Its own record lists a doubt. It's to the lowest product found, which is at another bond or site than the path. The path's own is +1.08 eV in r²SCAN+rVV10. The lowest product also has Ti107–O115 formed, and Ti103–O115 parted, which its energy includes.", "r²SCAN+rVV10": -0.06, "HSE06-D3(BJ)": -0.15, "rev-vdW-DF2": -0.05, "RPBE": -0.06, "ωB97M-V": -0.06}], "agreement": {"margin": 0.03, "all methods but RPBE": {"on_each_member's_sign": {"agree": 2, "disagree": 0}, "on_each_pair's_order": {"agree": 0, "disagree": 0, "too_close_to_tell": 1}}, "all methods": {"on_each_member's_sign": {"agree": 2, "disagree": 0}, "on_each_pair's_order": {"agree": 0, "disagree": 0, "too_close_to_tell": 1}}, "HSE06-D3(BJ) against r²SCAN+rVV10": {"on_each_member's_sign": {"agree": 2, "disagree": 0}, "on_each_pair's_order": {"agree": 0, "disagree": 0, "too_close_to_tell": 1}, "mean_difference": -0.09, "mean_absolute_difference_as_percent_of_the_mean_size": 150.0, "mean_absolute_difference_in_changes_between_members_as_percent_of_their_mean_size": null}, "rev-vdW-DF2 against r²SCAN+rVV10": {"on_each_member's_sign": {"agree": 2, "disagree": 0}, "on_each_pair's_order": {"agree": 0, "disagree": 0, "too_close_to_tell": 1}, "mean_difference": 0.01, "mean_absolute_difference_as_percent_of_the_mean_size": 16.7, "mean_absolute_difference_in_changes_between_members_as_percent_of_their_mean_size": null}, "ωB97M-V against r²SCAN+rVV10": {"on_each_member's_sign": {"agree": 2, "disagree": 0}, "on_each_pair's_order": {"agree": 0, "disagree": 0, "too_close_to_tell": 1}, "mean_difference": 0.0, "mean_absolute_difference_as_percent_of_the_mean_size": 0.0, "mean_absolute_difference_in_changes_between_members_as_percent_of_their_mean_size": null}, "RPBE against r²SCAN+rVV10": {"on_each_member's_sign": {"agree": 2, "disagree": 0}, "on_each_pair's_order": {"agree": 0, "disagree": 0, "too_close_to_tell": 1}, "mean_difference": 0.0, "mean_absolute_difference_as_percent_of_the_mean_size": 0.0, "mean_absolute_difference_in_changes_between_members_as_percent_of_their_mean_size": null}}}]}